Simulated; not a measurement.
{"formula": "Sn2S3", "space_group": "Pnma", "property": "shifts of the vibrations at Γ with pressure", "method": {"name": "harmonic modes at Γ, from force constants by displacements in r²SCAN+rVV10, in cells with 2% less and more volume, with the shape and atoms relaxed", "program": "The DFT code, with our own scripts for the modes and their slopes", "known_error": "In our tests on 14 insulators without moments, half of 62 measured slopes, all under 10 cm⁻¹ per GPa, were met within 0.4, and nine in ten within 1.1."}, "notes": ["A Grüneisen parameter is −d ln ν/d ln V, and a slope is that times the frequency over the bulk modulus, both at zero pressure and 0 K.", "Under 50 cm⁻¹ neither a Grüneisen parameter nor a slope counts as a value, since a small error in the forces can change them much.", "In our tests, two codes' Grüneisen parameters differed by up to 0.15 for lines above 170 cm⁻¹, and mostly by up to 0.4 for those from 90 to 150, and none under 90 was compared. For a line near 90 cm⁻¹ that pressure softens fast, they were −5.9 and −4.4.", "Polar modes are taken at their transverse frequencies.", "The values leave out spin–orbit coupling."], "caution": "The crystal's structure or ground state is in some doubt; see the notes after the results.", "structure": {"cell": {"a": 8.974, "b": 3.758, "c": 14.084}, "sites": [["Sn", "4c", 0.0213, 0.25, 0.1682], ["Sn", "4c", 0.163, 0.25, 0.5517], ["S", "4c", 0.0199, 0.25, 0.3935], ["S", "4c", 0.1633, 0.25, 0.996], ["S", "4c", 0.2844, 0.25, 0.7122]], "relaxed_in": "r²SCAN+rVV10", "starting_structure": "a measured one from the Crystallography Open Database"}, "values": {"highest_mode_slope_cm-1_per_GPa": 5.5, "highest_mode_gruneisen_parameter": 0.46, "least_gruneisen_parameter_of_modes_from_50_cm-1": -0.69, "modes": [{"frequency_cm-1": 33, "symmetry": "Au", "allowed_in": "neither Raman nor infrared", "gruneisen_parameter": null, "slope_cm-1_per_GPa": null, "kinetic_energy_and_motion": "Sn 74%, S 26%"}, {"frequency_cm-1": 36, "symmetry": "B1u", "allowed_in": "infrared", "gruneisen_parameter": null, "slope_cm-1_per_GPa": null, "kinetic_energy_and_motion": "Sn 74%, S 26%"}, {"frequency_cm-1": 42, "symmetry": "B3u", "allowed_in": "infrared", "gruneisen_parameter": null, "slope_cm-1_per_GPa": null, "kinetic_energy_and_motion": "Sn 87%"}, {"frequency_cm-1": 48, "symmetry": "Ag", "allowed_in": "Raman", "gruneisen_parameter": null, "slope_cm-1_per_GPa": null, "kinetic_energy_and_motion": "Sn 86%"}, {"frequency_cm-1": 51, "symmetry": "B1u", "allowed_in": "infrared", "gruneisen_parameter": 3.2, "slope_cm-1_per_GPa": 6.1, "kinetic_energy_and_motion": "Sn 80%, S 20%"}, {"frequency_cm-1": 52, "symmetry": "B2g", "allowed_in": "Raman", "gruneisen_parameter": 3.8, "slope_cm-1_per_GPa": 7.3, "kinetic_energy_and_motion": "Sn 81%, S 19%"}, {"frequency_cm-1": 53, "symmetry": "B1g", "allowed_in": "Raman", "gruneisen_parameter": 0.7, "slope_cm-1_per_GPa": 1.5, "kinetic_energy_and_motion": "Sn 87%"}, {"frequency_cm-1": 58, "symmetry": "B3g", "allowed_in": "Raman", "gruneisen_parameter": 1.2, "slope_cm-1_per_GPa": 2.5, "kinetic_energy_and_motion": "Sn 88%"}, {"frequency_cm-1": 63, "symmetry": "B3u", "allowed_in": "infrared", "gruneisen_parameter": 3.2, "slope_cm-1_per_GPa": 7.5, "kinetic_energy_and_motion": "Sn 70%, S 30%"}, {"frequency_cm-1": 64, "symmetry": "Ag", "allowed_in": "Raman", "gruneisen_parameter": -0.4, "slope_cm-1_per_GPa": -0.9, "kinetic_energy_and_motion": "Sn 85%"}, {"frequency_cm-1": 65, "symmetry": "B2g", "allowed_in": "Raman", "gruneisen_parameter": 0.0, "slope_cm-1_per_GPa": 0.1, "kinetic_energy_and_motion": "Sn 80%, S 20%"}, {"frequency_cm-1": 73, "symmetry": "Ag", "allowed_in": "Raman", "gruneisen_parameter": 1.0, "slope_cm-1_per_GPa": 2.6, "kinetic_energy_and_motion": "Sn 80%, S 20%"}, {"frequency_cm-1": 73, "symmetry": "B2u", "allowed_in": "infrared", "gruneisen_parameter": 0.1, "slope_cm-1_per_GPa": 0.3, "kinetic_energy_and_motion": "Sn 87%"}, {"frequency_cm-1": 74, "symmetry": "Au", "allowed_in": "neither Raman nor infrared", "gruneisen_parameter": 0.2, "slope_cm-1_per_GPa": 0.6, "kinetic_energy_and_motion": "Sn 87%"}, {"frequency_cm-1": 84, "symmetry": "B1g", "allowed_in": "Raman", "gruneisen_parameter": 0.1, "slope_cm-1_per_GPa": 0.4, "kinetic_energy_and_motion": "Sn 88%"}, {"frequency_cm-1": 84, "symmetry": "B3g", "allowed_in": "Raman", "gruneisen_parameter": 0.1, "slope_cm-1_per_GPa": 0.5, "kinetic_energy_and_motion": "Sn 88%"}, {"frequency_cm-1": 87, "symmetry": "B2g", "allowed_in": "Raman", "gruneisen_parameter": 0.9, "slope_cm-1_per_GPa": 3.0, "kinetic_energy_and_motion": "Sn 87%"}, {"frequency_cm-1": 120, "symmetry": "B3u", "allowed_in": "infrared", "gruneisen_parameter": -0.4, "slope_cm-1_per_GPa": -1.7, "kinetic_energy_and_motion": "Sn 81%, S 19%"}, {"frequency_cm-1": 125, "symmetry": "B1u", "allowed_in": "infrared", "gruneisen_parameter": -0.1, "slope_cm-1_per_GPa": -0.5, "kinetic_energy_and_motion": "Sn 78%, S 22%"}, {"frequency_cm-1": 156, "symmetry": "Ag", "allowed_in": "Raman", "gruneisen_parameter": 0.0, "slope_cm-1_per_GPa": -0.2, "kinetic_energy_and_motion": "Sn 76%, S 24%"}, {"frequency_cm-1": 158, "symmetry": "B2g", "allowed_in": "Raman", "gruneisen_parameter": 0.2, "slope_cm-1_per_GPa": 1.2, "kinetic_energy_and_motion": "Sn 77%, S 23%"}, {"frequency_cm-1": 186, "symmetry": "B2u", "allowed_in": "infrared", "gruneisen_parameter": 0.48, "slope_cm-1_per_GPa": 3.3, "kinetic_energy_and_motion": "S 79%, Sn 21%; stretches Sn–S"}, {"frequency_cm-1": 188, "symmetry": "Au", "allowed_in": "neither Raman nor infrared", "gruneisen_parameter": 0.8, "slope_cm-1_per_GPa": 5.6, "kinetic_energy_and_motion": "S 89%; stretches Sn–S"}, {"frequency_cm-1": 193, "symmetry": "Ag", "allowed_in": "Raman", "gruneisen_parameter": -0.25, "slope_cm-1_per_GPa": -1.8, "kinetic_energy_and_motion": "S 93%; stretches Sn–S"}, {"frequency_cm-1": 194, "symmetry": "B1u", "allowed_in": "infrared", "gruneisen_parameter": -0.69, "slope_cm-1_per_GPa": -4.9, "kinetic_energy_and_motion": "S 80%, Sn 20%; stretches Sn–S"}, {"frequency_cm-1": 196, "symmetry": "B2u", "allowed_in": "infrared", "gruneisen_parameter": 0.2, "slope_cm-1_per_GPa": 1.5, "kinetic_energy_and_motion": "S 89%; stretches Sn–S"}, {"frequency_cm-1": 199, "symmetry": "B3u", "allowed_in": "infrared", "gruneisen_parameter": -0.59, "slope_cm-1_per_GPa": -4.4, "kinetic_energy_and_motion": "S 87%; stretches Sn–S"}, {"frequency_cm-1": 200, "symmetry": "B1g", "allowed_in": "Raman", "gruneisen_parameter": 0.16, "slope_cm-1_per_GPa": 1.2, "kinetic_energy_and_motion": "S 94%; stretches Sn–S"}, {"frequency_cm-1": 200, "symmetry": "Au", "allowed_in": "neither Raman nor infrared", "gruneisen_parameter": 0.24, "slope_cm-1_per_GPa": 1.8, "kinetic_energy_and_motion": "S 83%, Sn 17%; stretches Sn–S"}, {"frequency_cm-1": 206, "symmetry": "B3g", "allowed_in": "Raman", "gruneisen_parameter": 0.71, "slope_cm-1_per_GPa": 5.4, "kinetic_energy_and_motion": "S 98%; stretches Sn–S"}, {"frequency_cm-1": 206, "symmetry": "B2g", "allowed_in": "Raman", "gruneisen_parameter": -0.19, "slope_cm-1_per_GPa": -1.4, "kinetic_energy_and_motion": "S 91%; stretches Sn–S"}, {"frequency_cm-1": 215, "symmetry": "B1g", "allowed_in": "Raman", "gruneisen_parameter": 0.55, "slope_cm-1_per_GPa": 4.4, "kinetic_energy_and_motion": "S 94%; stretches Sn–S"}, {"frequency_cm-1": 216, "symmetry": "B3g", "allowed_in": "Raman", "gruneisen_parameter": 0.28, "slope_cm-1_per_GPa": 2.3, "kinetic_energy_and_motion": "S 91%; stretches Sn–S"}, {"frequency_cm-1": 229, "symmetry": "B2u", "allowed_in": "infrared", "gruneisen_parameter": 0.65, "slope_cm-1_per_GPa": 5.5, "kinetic_energy_and_motion": "S 89%; stretches Sn–S"}, {"frequency_cm-1": 230, "symmetry": "B3u", "allowed_in": "infrared", "gruneisen_parameter": -0.32, "slope_cm-1_per_GPa": -2.7, "kinetic_energy_and_motion": "S 80%, Sn 20%; stretches Sn–S"}, {"frequency_cm-1": 231, "symmetry": "Au", "allowed_in": "neither Raman nor infrared", "gruneisen_parameter": 0.61, "slope_cm-1_per_GPa": 5.2, "kinetic_energy_and_motion": "S 90%; stretches Sn–S"}, {"frequency_cm-1": 236, "symmetry": "B1u", "allowed_in": "infrared", "gruneisen_parameter": 0.01, "slope_cm-1_per_GPa": 0.1, "kinetic_energy_and_motion": "S 87%; stretches Sn–S"}, {"frequency_cm-1": 243, "symmetry": "Ag", "allowed_in": "Raman", "gruneisen_parameter": -0.26, "slope_cm-1_per_GPa": -2.4, "kinetic_energy_and_motion": "S 88%; stretches Sn–S"}, {"frequency_cm-1": 248, "symmetry": "B1g", "allowed_in": "Raman", "gruneisen_parameter": 1.08, "slope_cm-1_per_GPa": 9.9, "kinetic_energy_and_motion": "S 87%; stretches Sn–S"}, {"frequency_cm-1": 249, "symmetry": "B3g", "allowed_in": "Raman", "gruneisen_parameter": 1.08, "slope_cm-1_per_GPa": 10.0, "kinetic_energy_and_motion": "S 87%; stretches Sn–S"}, {"frequency_cm-1": 259, "symmetry": "B2g", "allowed_in": "Raman", "gruneisen_parameter": 0.0, "slope_cm-1_per_GPa": -0.1, "kinetic_energy_and_motion": "S 89%; stretches Sn–S"}, {"frequency_cm-1": 266, "symmetry": "Ag", "allowed_in": "Raman", "gruneisen_parameter": 0.01, "slope_cm-1_per_GPa": 0.1, "kinetic_energy_and_motion": "S 84%, Sn 16%; stretches Sn–S"}, {"frequency_cm-1": 269, "symmetry": "B3u", "allowed_in": "infrared", "gruneisen_parameter": 0.33, "slope_cm-1_per_GPa": 3.3, "kinetic_energy_and_motion": "S 96%; stretches Sn–S"}, {"frequency_cm-1": 269, "symmetry": "B2g", "allowed_in": "Raman", "gruneisen_parameter": 0.36, "slope_cm-1_per_GPa": 3.6, "kinetic_energy_and_motion": "S 81%, Sn 19%; stretches Sn–S"}, {"frequency_cm-1": 278, "symmetry": "B3u", "allowed_in": "infrared", "gruneisen_parameter": -0.03, "slope_cm-1_per_GPa": -0.3, "kinetic_energy_and_motion": "S 79%, Sn 21%; stretches Sn–S"}, {"frequency_cm-1": 278, "symmetry": "B1u", "allowed_in": "infrared", "gruneisen_parameter": 0.32, "slope_cm-1_per_GPa": 3.3, "kinetic_energy_and_motion": "S 80%, Sn 20%; stretches Sn–S"}, {"frequency_cm-1": 288, "symmetry": "Ag", "allowed_in": "Raman", "gruneisen_parameter": 0.62, "slope_cm-1_per_GPa": 6.6, "kinetic_energy_and_motion": "S 77%, Sn 23%; stretches Sn–S"}, {"frequency_cm-1": 292, "symmetry": "B1u", "allowed_in": "infrared", "gruneisen_parameter": 0.2, "slope_cm-1_per_GPa": 2.2, "kinetic_energy_and_motion": "S 82%, Sn 18%; stretches Sn–S"}, {"frequency_cm-1": 293, "symmetry": "B2g", "allowed_in": "Raman", "gruneisen_parameter": 0.41, "slope_cm-1_per_GPa": 4.4, "kinetic_energy_and_motion": "S 83%, Sn 17%; stretches Sn–S"}, {"frequency_cm-1": 296, "symmetry": "B1u", "allowed_in": "infrared", "gruneisen_parameter": 0.4, "slope_cm-1_per_GPa": 4.4, "kinetic_energy_and_motion": "S 80%, Sn 20%; stretches Sn–S"}, {"frequency_cm-1": 300, "symmetry": "B1u", "allowed_in": "infrared", "gruneisen_parameter": 0.2, "slope_cm-1_per_GPa": 2.2, "kinetic_energy_and_motion": "S 95%; stretches Sn–S"}, {"frequency_cm-1": 301, "symmetry": "B3u", "allowed_in": "infrared", "gruneisen_parameter": 0.32, "slope_cm-1_per_GPa": 3.5, "kinetic_energy_and_motion": "S 97%; stretches Sn–S"}, {"frequency_cm-1": 305, "symmetry": "B2g", "allowed_in": "Raman", "gruneisen_parameter": 0.4, "slope_cm-1_per_GPa": 4.5, "kinetic_energy_and_motion": "S 99%"}, {"frequency_cm-1": 307, "symmetry": "Ag", "allowed_in": "Raman", "gruneisen_parameter": 0.42, "slope_cm-1_per_GPa": 4.8, "kinetic_energy_and_motion": "S 99%; stretches Sn–S"}, {"frequency_cm-1": 312, "symmetry": "Ag", "allowed_in": "Raman", "gruneisen_parameter": 0.37, "slope_cm-1_per_GPa": 4.3, "kinetic_energy_and_motion": "S 86%; stretches Sn–S"}, {"frequency_cm-1": 320, "symmetry": "B3u", "allowed_in": "infrared", "gruneisen_parameter": 0.35, "slope_cm-1_per_GPa": 4.1, "kinetic_energy_and_motion": "S 70%, Sn 30%; stretches Sn–S"}, {"frequency_cm-1": 323, "symmetry": "B2g", "allowed_in": "Raman", "gruneisen_parameter": 0.46, "slope_cm-1_per_GPa": 5.5, "kinetic_energy_and_motion": "S 81%, Sn 19%; stretches Sn–S"}], "bulk_modulus_GPa": 27, "percent_change_of_axes_for_1_percent_of_volume": {"a": 0.48, "b": 0.04, "c": 0.49}}, "ground_state": {"method": "r²SCAN+rVV10", "program": "dft", "energy_above_hull_meV_per_atom": 0, "magnetic_order": "none"}, "notes_on_the_results": {"notes": ["A separate calculation of its harmonic spectrum, by frozen waves, found no imaginary mode at its own wavevectors.", "The remaining notes are on the crystal's structure and ground state.", "At its size, the gap in r²SCAN+rVV10 is typically 20 to 40% too narrow, by our tests, and can be under half the real one."]}, "run_times": {"this_property": ["r²SCAN+rVV10 relaxation in a fixed cell, 6 runs (20 atoms, 84 k-points): from 18 s (3 steps) to 57 s (6 steps) on 16 vCPUs (AMD EPYC), summing to 3.0 min.", "r²SCAN+rVV10 finite-difference Γ-point phonons with their ground state, 4 runs (20 atoms): from 3.3 min (48 k-points) to 11 min (198 k-points) on 16 vCPUs (AMD EPYC), summing to 35 min.", "Together these used 10 vCPU-hours."]}}